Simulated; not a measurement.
{"formula": "ZrV2O6", "space_group": "Cm", "property": "spontaneous polarisation and its reversal", "method": {"name": "r²SCAN+U (U = 1 eV on V), by the Berry phase along a path from a relaxed non-polar structure, at 0 K", "program": "The DFT code, with our own scripts for that structure, the path, the branch and the barrier", "known_error": "In our tests on 22 ferroelectric phases, the polarisation at 0 K was typically 28% from the one measured at finite temperature and usually too high, by half or more in all five with barriers under 5 meV per atom. At worst it was 6.6 times the measured one in SrBi₂Ta₂O₉ and 3.5 times in Sn₂P₂S₆, or 1.9 and 2.3 times other published values, which we took up only after seeing those misses. No measurement tests the barrier or the field."}, "notes": ["The polarisation is the change from the reference, a non-polar structure halfway to the reversed crystal, on the one branch that the Berry phase follows over 5 points of a path from there to the crystal, which are interpolated and not relaxed. It is the charge that this route carries, and one that moves other atoms, or turns whole molecules, can give another size or the opposite sign.", "The components add as vectors along the cell's oblique axes, and so aren't projections.", "The shifts of the crystal's sites run from the reference to the crystal, and are measured from the mean of the O atoms.", "The reference is the top of the path. Another route could be easier.", "The remaining notes are on the crystal's structure and ground state.", "r²SCAN+U can choose the wrong magnetic order, or give one to a crystal that really has none.", "A U can give moments to a compound with one d electron that really has none, as it does the metal SrVO₃, and VO₂, whose ions really pair."], "caution": "Some of these results are doubtful; see the notes after them.", "structure": {"cell": {"a": 9.677, "b": 3.642, "c": 6.553, "beta": 118.35}, "sites": [["Zr", "2a", 0, 0, 0], ["V", "2a", 0.165, 0, 0.6087], ["V", "2a", 0.8012, 0, 0.3581], ["O", "2a", 0.0132, 0, 0.6849], ["O", "2a", 0.2367, 0, 0.3525], ["O", "2a", 0.3469, 0, 0.8836], ["O", "2a", 0.6303, 0, 0.0659], ["O", "2a", 0.7109, 0, 0.5765], ["O", "2a", 0.9512, 0, 0.278]], "relaxed_in": "r²SCAN+U (U = 1 eV on V)", "starting_structure": "a calculated one from the Alexandria database"}, "values": {"spontaneous_polarisation_μC_per_cm2": 18.6, "switching_barrier_upper_bound_meV_per_atom": 0.8, "polar_well_depth_upper_bound_meV_per_atom": null, "ideal_switching_field_upper_bound_MV_per_cm": null, "its_components_along_the_axes_μC_per_cm2": {"a": 14.6, "c": 20.4}, "quanta_between_branches_μC_per_cm2": {"a": 153, "c": 103}, "shifts_along_the_polarisation_Å": {"Zr": 0.17, "V1": 0.04, "V2": 0.06, "O1": 0.04, "O2": -0.01, "O3": 0.0, "O4": 0.05, "O5": -0.11, "O6": 0.04}, "reference_band_gap_eV": 1.3, "reference_energy_above_the_crystal_meV_per_atom": null, "reference_structure": {"space_group": "C2/m", "cell": {"a": 9.707, "b": 3.644, "c": 6.546, "beta": 118.97}, "sites": [["Zr", "2a", 0, 0, 0], ["V", "4i", 0.1829, 0, 0.6267], ["O", "4i", 0.0324, 0, 0.7034], ["O", "4i", 0.2567, 0, 0.3812], ["O", "4i", 0.3593, 0, 0.9133]]}}, "ground_state": {"method": "r²SCAN+U", "program": "dft", "energy_above_hull_meV_per_atom": 63, "magnetic_order": "antiferromagnetic"}, "notes_on_the_results": {"notes": ["So low a barrier is near the least that the calculation resolves, and heat or zero-point motion may leave the real crystal non-polar.", "Relaxed with its symmetry held, the reference came out 0.8 meV per atom above the crystal. It is given with its own axes, origin and order of sites.", "The ideal field, which is too unsure to be given as a value, came out as 1.0 MV/cm, from the path's steepest slope of the energy against the polarisation, with the whole crystal turning over at once. Real crystals switch at far lower fields, by moving the walls between domains, if they don't break down first.", "The path has a gap at every point that was calculated.", "With a U this crystal's electrons have several states, which weren't searched again in the reference. That could therefore lie lower, so its energy, the well's depth and the field aren't given as values. Where a reference slides back into the crystal, it is relaxed again from a symmetric filling of the orbitals, which can leave it tens of meV per atom too high."]}, "run_times": {"this_property": ["r²SCAN+U relaxation (18 atoms, 48 k-points, spin-polarised, 7 steps): 21 s on 16 vCPUs (AMD EPYC).", "r²SCAN+U single point (18 atoms, 200 k-points, spin-polarised): 41 s on 16 vCPUs (AMD EPYC).", "r²SCAN+U single point with band energies, 3 runs (18 atoms, 200 k-points, spin-polarised): from 43 s (bands at 30 k-points) to 67 s (bands at 82 k-points) on 16 vCPUs (AMD EPYC), summing to 2.9 min.", "r²SCAN+U single point with Berry-phase polarisation, 5 runs (18 atoms, 120 k-points, spin-polarised): 69 s to 2.2 min each on 16 vCPUs (AMD EPYC), summing to 7.0 min.", "Together these used 2.9 vCPU-hours."]}}